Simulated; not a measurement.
{"step": "SiH2I2* → SiH2I* + I*", "covered_by": "(EtCp)*, 5 in the cell, or 3.4 a nm²", "abbreviations": {"EtCp": "ethylcyclopentadienyl, C7H9"}, "face": "CoSi₂(111)", "about": "Part of a network of reactions for the thermal atomic layer deposition of CoSi2 on itself. The slab was cut from the crystal at rev-vdW-DF2's lattice (a = 5.349 Å), and is 10.7 Å thick, with its lowest 50% of atoms held and Si outermost. In rev-vdW-DF2 it had the lowest surface energy of 18 endings of 9 low-index faces that aren't polar, each in its smallest cell, at chemical potentials midway between those of the film's equilibria with its two neighbouring solids. In rev-vdW-DF2's tests of this slab with Cl, CO and an adatom, a finer k-mesh than the energies' moved an energy of adsorption by up to 0.02 eV (1.6%), a wider cell (where the site was the same) by 0.01 eV (1.2%), and more held layers by 0.09 eV (7.5%), where the percentages are of those energies' mean size.", "method": "Plane-wave PAW DFT in our DFT code. rev-vdW-DF2 made the structures and vibrations, from starts that learned potentials proposed, and r²SCAN+rVV10, optB88-vdW and RPBE are single points on those structures. optB88-vdW is close kin to rev-vdW-DF2, so their agreement shows little. RPBE has no dispersion, so it binds large fragments too weakly, to the slab and to each other. A star marks what is adsorbed. Energies are electronic, with no zero-point energy unless they say so. PET-MAD ran with D3 dispersion. The slab is Co48Si96, with its lowest 72 atoms held, in a cell of 1.49 nm² by 32.5 Å, with a dipole correction. Its k-mesh is 2×2 shifted for structures and 3×3 shifted for energies, which are extrapolated from a Gaussian smearing of 0.2 eV. Each energy had a search for lower electronic states. rev-vdW-DF2's also tested for a magnet, and the other methods have spin only where it found one. In a bond or a structure the slab's atoms are marked (s) and the layer's (l), and z is from the slab's highest atom under the layer alone. Atoms count as bonded within 1.22 times the sum of their covalent radii plus 0.1 Å, and hollows of different stacking aren't told apart. Wavenumbers are with the slab held still, so by the reduced mass the stretch of a bond to one of its atoms is too low, by up to about half where that atom is much the lighter. The layer is held still too, so the stretch of a heavy atom's bond to one of its light atoms can be several times too low. The layer's copies are spectators, and whatever the equation names is added to them. Every structure has that same count, which stay whole on the slab but are arranged anew, and its energy is taken against the layer alone, as its own search arranged it, which needn't be the lowest way. What is added can squeeze the spectators into the rest of a small cell, which can cost more than on a wide face at this coverage. Only a metal atom that is added, bare or in a complex, may bond to spectators, and not if one of its ligands is their like. Any other bond to one counts as another species, and so as another step. Whether such a layer would form, or last at a process's temperature, isn't tested here. Each reactant and product is at its lowest found, in a cell of its own with the whole layer. But SiH2I2* was sought by landing the free molecule, so a lower form may lie behind a barrier. A path may pass through such a form, and the values still count from the given one.", "the_layer_alone_in_rev-vdW-DF2": {"copies_by_their_bonds": {"C to 1 Co and 1 Si (×2); C to 1 Si": 1, "C to 1 Co and 1 Si; C to 1 Si (×2)": 1, "C to 1 Co; C to 1 Co and 1 Si; C to 1 Si": 1, "C to 1 Co; C to 1 Si (×2)": 1, "C to 1 Si": 1}}, "search": "The learned potential PET-MAD began 18 scans and 40 guesses with the bonds half made, tried tops in 112 further arrangements of the spectators, and refined the lowest. DFT tried 3 of its lowest paths, and a lower one may exist. Moves between sites, of the spectators too, are taken to be faster than the step.", "known_errors": ["Against 15 barriers of small molecules on Ru, Rh, Ir and NiAl, derived from measurements (three are those of functionals that match molecular beams, one of them RPBE), the mean absolute error was 0.41 eV (46% of the mean size) in rev-vdW-DF2, 0.50 (55%) in r²SCAN+rVV10, 0.35 (39%) in optB88-vdW and 0.16 (18%) in RPBE. On average rev-vdW-DF2 put the 7 from the gas 0.56 eV (77%) too low, the 5 splittings on the surface 0.29 eV (31%) too low and the 3 recombinations 0.28 eV (22%) too high. In rev-vdW-DF2, 29 differences between them of over 0.2 eV (0.87 on average) were 58% off, and 86% had the right sign. So rev-vdW-DF2 missed our pass mark (0.2 eV and 25%, with differences under 50% off and 85% right in sign). RPBE met it. Trends between faces are barely tested. No measured case had a halogen, a precursor or a large ligand, or was on Mo or a silicide.", "That check is of clean faces. Among spectators only two values were checked, water's binding among O on Ru and CO's barrier to burning among O on Rh (with 0.44 of a layer, against the measured 0.5), and the mean absolute error was 0.18 eV (20% of the mean size) in rev-vdW-DF2, 0.33 (37%) in r²SCAN+rVV10, 0.18 (21%) in optB88-vdW and 0.27 (30%) in RPBE. These are too few for a pass.", "A lower arrangement may exist. A fragment that is no step's reactant has seldom had such a start.", "Of 161 random states and tops on covered faces, a search twice as long from another seed found one lower by over 0.1 eV for 29 (18%), by 1.12 eV at most, and only a higher one for 25. It found one for 1 of the 2 that had none.", "In 14 random cases with no spin in the narrower cells, VASP's r²SCAN+rVV10 gave the saddles' heights over their two ends within 0.008 eV of this program's on average (1.0% of their mean size), and 0.04 eV at worst."], "outcome": "On the lowest proposed path DFT found no saddle, and its products relaxed straight back to the reactants. The path may rise further, so the barrier is a lower bound for it. The top is no stationary point: DFT relaxed it with its reacting coordinates held where PET-MAD's path was highest, and with springs on any other bond within the adsorbate that was about to part.", "top_above_the_reactants_eV": {"covered": {"rev-vdW-DF2": 2.2, "r²SCAN+rVV10": 2.27, "optB88-vdW": 2.16, "RPBE": 2.26, "range": "0.11 eV, 5% of their mean size (0.11 eV without RPBE)"}, "clean": {"rev-vdW-DF2": 0.34, "r²SCAN+rVV10": 0.24, "optB88-vdW": 0.46, "RPBE": 0.57}}, "top_above_the_free_molecule_eV": {"covered": {"rev-vdW-DF2": 1.72, "r²SCAN+rVV10": 1.76, "optB88-vdW": 1.5, "RPBE": 2.58, "range": "1.08 eV, 57% of their mean size (0.26 eV without RPBE)", "signs": "agree"}, "clean": {"rev-vdW-DF2": -0.19, "r²SCAN+rVV10": -0.29, "optB88-vdW": -0.17, "RPBE": 0.8}}, "top_above_the_products_eV": {"covered": {"rev-vdW-DF2": 2.96, "r²SCAN+rVV10": 3.13, "optB88-vdW": 3.01, "RPBE": 2.94, "range": "0.19 eV, 6% of their mean size (0.17 eV without RPBE)"}, "clean": {"rev-vdW-DF2": 1.67, "r²SCAN+rVV10": 1.81, "optB88-vdW": 1.61, "RPBE": 1.6}}, "reaction_energy_eV": {"covered": {"rev-vdW-DF2": -0.76, "r²SCAN+rVV10": -0.86, "optB88-vdW": -0.86, "RPBE": -0.68, "range": "0.18 eV, 23% of their mean size (0.10 eV without RPBE)", "signs": "agree"}, "clean": {"rev-vdW-DF2": -1.33, "r²SCAN+rVV10": -1.57, "optB88-vdW": -1.15, "RPBE": -1.03}}, "rates": {"about": "By transition-state theory, at kT/h over the highest in free energy of the top and the two sides, with no tunnelling, diffusion or count of equivalent paths. Where two fragments meet, a constant is per site, and is to be multiplied by both coverages. The adsorbate's atoms vibrate harmonically on a rigid slab, with imaginary modes and those under 50 cm⁻¹ raised to that, which understates the entropy of what is loosely bound. They leave out the layer's own vibrations and the entropy of its arrangements.", "°C": [200, 300, 400], "forward": {"rev-vdW-DF2_zero_point_change_to_the_top_eV": -0.08, "rev-vdW-DF2_prefactor_over_the_top_at_300_°C_per_s": "7.8e+13", "log10_rate_constant_per_s": {"rev-vdW-DF2": [-8.8, -4.8, -1.9], "r²SCAN+rVV10": [-9.5, -5.3, -2.4], "optB88-vdW": [-8.3, -4.4, -1.6], "RPBE": [-9.5, -5.3, -2.4], "range": [1.2, 0.9, 0.8], "range_without_RPBE": [1.2, 0.9, 0.8]}}, "backward": {"rev-vdW-DF2_zero_point_change_to_the_top_eV": -0.05, "rev-vdW-DF2_prefactor_over_the_top_at_300_°C_per_s": "2.8e+14", "log10_rate_constant_per_s": {"rev-vdW-DF2": [-16.7, -11.2, -7.3], "r²SCAN+rVV10": [-18.5, -12.6, -8.5], "optB88-vdW": [-17.2, -11.6, -7.7], "RPBE": [-16.5, -11.0, -7.2], "range": [2.0, 1.6, 1.3], "range_without_RPBE": [1.8, 1.4, 1.2]}}, "from_the_gas": {"about": "Of an ideal gas that is trapped at every collision, and then either leaves or takes this step, on 15 sites a nm². It assumes a free way to where the path begins, which may be a ready hole in the layer, so the real chance may be orders of magnitude lower.", "collisions_per_site_and_s_at_10_Pa": [4800.0, 4400.0, 4000.0], "log10_chance_per_collision_if_the_way_in_is_free": {"rev-vdW-DF2": [-21.3, -18.0, -15.6], "r²SCAN+rVV10": [-21.8, -18.3, -15.9], "optB88-vdW": [-19.0, -16.1, -14.0], "RPBE": [-30.5, -25.5, -22.0], "range": [11.5, 9.4, 8.0], "range_without_RPBE": [2.8, 2.2, 1.9]}}}, "in_rev-vdW-DF2": {"apart": {"SiH2I2*": "it lies clear of the slab", "I*": "I to 1 Co and 1 Si", "SiH2I*": "Si to 1 Co and 1 Si; H to 1 Si"}, "along_the_path": {"before": {"eV_against_the_top_on_the_structures_mesh": -2.09, "parting_I1–Si2_Å": 2.46, "bonded": "it lies clear of the slab"}, "top": {"eV_against_the_top_on_the_structures_mesh": 0.0, "parting_I1–Si2_Å": 4.37, "bonded": "it lies clear of the slab"}}, "at_the_top": {"bonds_to_the_slab_Å": "none, and the nearest contact is 5.97 Å", "own_bonds_Å": {"Si2–H3": 1.49, "Si2–H4": 1.5, "Si2–I5": 2.49}, "bader_charge_e": -0.52, "bader_charges_e": {"I1": -0.53, "Si2": 1.73, "H3": -0.61, "H4": -0.62, "I5": -0.48}, "work_function_eV": {"the_layer_alone": 3.71, "with_it": 5.11}, "moment_of_the_cell_μB": 0.9, "wavenumbers_cm-1": "49i 18 26 29 32 35 47 51 97 313 557 586 871 2080 2152", "to_the_nearest_spectators_Å": ["I1–H(l) 2.90", "I5–H(l) 3.16", "I1–C(l) 3.53"], "structure_Å": "I1 0.00 0.00 5.54; Si2 2.81 3.15 6.67; H3 2.69 2.31 7.89; H4 2.33 4.55 6.96; I5 5.23 3.35 6.14; H(l) 1.13 -2.64 5.16; H(l) 4.31 5.07 3.66; C(l) 1.30 -0.17 2.26"}}, "notes": ["Some of the clean face's values are from a cell of another width.", "In RPBE the reactant lies above the free molecule at this structure, so barriers and rates from that state mean little there."], "run_times": ["a search for a fragment's layers with the learned potential PET-MAD (272 atoms): 11,290 s on 16 vCPUs (AMD EPYC).", "anneals by molecular dynamics, and relaxations with a learned potential, and not DFT (224 atoms): 123 s on one shared H100.", "relaxations with a learned potential, and not DFT (224 atoms): 2 s on one shared H100.", "rev-vdW-DF2 relaxation of a slab in our DFT code, 4 runs (224 atoms): 333 to 843 s each on 16 vCPUs (AMD EPYC, Intel Xeon).", "rev-vdW-DF2 single point on a slab in our DFT code, with a search for lower electronic states, 3 runs (224 to 229 atoms): 541 to 787 s each on 32 vCPUs (AMD EPYC, Intel Xeon).", "a search for a fragment's poses with the learned potential PET-MAD (149 atoms): 952 s on 16 vCPUs (AMD EPYC).", "a search for a step's saddles with the learned potential PET-MAD, 2 runs (149 to 229 atoms): 2,998 to 9,961 s each on 16 vCPUs (AMD EPYC, Intel Xeon).", "a search for a fragment's poses among spectators with the learned potential PET-MAD (229 atoms): 1,988 s on 16 vCPUs (Intel Xeon).", "rev-vdW-DF2 search for a saddle and its ends in our DFT code, with the learned potential PET-MAD choosing the steps (229 atoms): 9,294 s on 16 vCPUs (AMD EPYC).", "r²SCAN+rVV10 single point on a slab in our DFT code, with a search for lower electronic states, 3 runs (224 to 229 atoms): 291 to 670 s each on 32 vCPUs (AMD EPYC, Intel Xeon).", "optB88-vdW single point on a slab in our DFT code, with a search for lower electronic states, 3 runs (224 to 229 atoms): 86 to 613 s each on 32 vCPUs (AMD EPYC, Intel Xeon).", "RPBE single point on a slab in our DFT code, with a search for lower electronic states, 3 runs (224 to 229 atoms): 72 to 1,037 s each on 32 vCPUs (AMD EPYC, Intel Xeon).", "rev-vdW-DF2 single point on a slab in our DFT code, with a search for lower electronic states (224 atoms): 81 s on 16 vCPUs (Intel Xeon).", "rev-vdW-DF2 force constants of an adsorbate by finite differences in our DFT code (229 atoms): 1,011 s on 16 vCPUs (AMD EPYC).", "rev-vdW-DF2 search for a saddle and its ends in our DFT code, with the learned potential PET-MAD choosing the steps (229 atoms): 14,085 s on 32 vCPUs (Intel Xeon).", "rev-vdW-DF2 force constants of an adsorbate by finite differences in our DFT code (229 atoms): 3,533 s on 32 vCPUs (Intel Xeon)."]}